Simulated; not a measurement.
{"formula": "Sc3Fe4Si4", "space_group": "Immm", "property": "magnetic ground state among collinear orders", "method": {"name": "r²SCAN", "program": "dft", "known_error": "On metals of V to Ni other than oxides and halides in our tests, it told rightly whether a magnet has a net moment or is an antiferromagnet in 82 of 96, made strong magnets' net moments 14% too large on average, and gave moments to 13 of 22 that have no magnetic order. Its competing phases and elements may have used any of our builds. Put on one zero, their energies agreed within 0.13 meV per atom in nine of ten, but about one magnetic run in fifty ended in another state."}, "notes": ["The moments are spins alone, and a site's is that within a sphere whose radius is about 0.4 of its atom's shortest bond.", "r²SCAN puts the magnetic metals Cr, Fe and Co too low in energy beside many of their compounds, so one that has been made can seem unstable, most of all where that element is among its competing phases.", "Plain r²SCAN's moments in the antiferromagnetic metals that we tested were about right where the measured ones are large, but 1 to 2 μB too high where those are about 2 μB or less. Plain r²SCAN also gives moments, small or large, to many metals that have no magnetic order."], "caution": "Some of these results are doubtful; see the notes after them.", "structure": {"cell": {"a": 3.945, "b": 6.543, "c": 12.701}, "sites": [["Sc", "2a", 0, 0, 0], ["Sc", "4j", 0.5, 0, 0.375], ["Fe", "8l", 0, 0.3169, 0.3236], ["Si", "4h", 0, 0.1899, 0.5], ["Si", "4i", 0, 0, 0.2238]], "relaxed_in": "r²SCAN", "starting_structure": "a calculated one from the Alexandria database"}, "values": {"magnetic_order": "antiferromagnetic", "kind_of_order_is_decided_in_this_method": true, "net_moment_μB_per_formula_unit": 0.0, "site_moments_μB": {"Fe": [2.36, -2.36]}, "list_of_orders": [{"order": "spins opposed in none of the Fe–Fe pairs at 2.48 Å, none at 2.76 Å, none at 4.14 Å and all at 4.58 Å", "energy_meV_per_magnetic_atom": -23}, {"order": "the ground state's order (spins opposed in none of the Fe–Fe pairs at 2.48 Å, half at 2.76 Å, all at 4.14 Å and all at 4.58 Å)", "energy_meV_per_magnetic_atom": -18.2}, {"order": "spins opposed in none of the Fe–Fe pairs at 2.48 Å, half at 2.76 Å, all at 4.14 Å and none at 4.58 Å", "energy_meV_per_magnetic_atom": -15.6}, {"order": "parallel spins", "energy_meV_per_magnetic_atom": 0}, {"order": "spins opposed in all of the Fe–Fe pairs at 2.48 Å, none at 2.76 Å, all at 4.14 Å and none at 4.58 Å", "energy_meV_per_magnetic_atom": 99}]}, "ground_state": {"method": "r²SCAN", "program": "dft", "energy_above_hull_meV_per_atom": 21}, "notes_on_the_results": {"notes": ["By their coarse meshes of k-points, the list's energies can be several meV off.", "Spins are parallel out to 2.40 Å, and opposed in half of the Fe–Fe pairs at 2.86 Å and in all at 3.94 Å.", "This is the lowest state found from 23 collinear starts. The list's distances and energies, per Fe, are from rougher runs with fewer k-points, on the structure relaxed from parallel spins. With the two compared states relaxed and with the full k-points, this state lies 42 meV per Fe below parallel spins. The order that is lowest in the list ends 18.7 meV per Fe above this one. The list leaves out further states, from +25 up.", "In its magnetic order, a distortion shifts atoms by up to 0.02 Å, which is averaged out in the structure that is given."]}}